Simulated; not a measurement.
{"property": "core-level binding energies and their shifts (XPS)", "surface": "bare Mo(110)", "species": "What this step leaves on the surface.", "step": "Dissociative adsorption, on bare Mo(110): Ta(NMe₂)₅ dissociates at its bond to NMe₂", "equation": "Ta(NMe₂)₅ → Ta(NMe₂)₄* + NMe₂*", "notation": "A star marks what is bound to the surface. NMe₂ is dimethylamido.", "molecules": ["Ta(NMe₂)₅, pentakis(dimethylamido)tantalum (PDMAT)"], "structure_from": "r²SCAN+rVV10 in our DFT code relaxed it, after a search with a learned potential. In that functional the step's energy is -4.31 eV, where a negative one is downhill. That doesn't show that the step occurs, and the product may have lower forms.", "series": ["Core levels after a step on several surfaces: Ta(NMe₂)₅ dissociates at its bond to NMe₂, changing the surface", "Core levels after a step on bare Mo(110): TaL₅ dissociates at its bond to L, changing the ligand L"], "slab": "The slab was cut from the bulk crystal, with 4 atomic layers. The lowest 2 are held at the bulk's places. Here its cell has 64 Mo, Ta, 10 C, 5 N and 30 H in all, on 1.12 nm², which makes 0.89 of the added species per nm².", "definition": "A binding energy is the energy that takes one electron out of that atom's core shell, with the other electrons relaxed and the nuclei held, as in the main line of an X-ray photoelectron spectrum (XPS). It counts from the Fermi level. For a shift from a gas, the clean face's work function is added. A shift is this line less the other, so that a positive one is a higher binding energy. Its initial-state part is the change in the depth of the shell's Kohn–Sham level without a hole, and its final-state part is the rest, which is negative where the hole is better screened. Satellites, multiplets and vibrations are left out.", "method": "Plane-wave PAW DFT in VASP 6.6.1, in r²SCAN, RPBE and PBEsol, all on that one structure, with a cutoff of 450 eV, real-space projectors, Gaussian smearing of 0.15 eV, a Γ-centred 3×3 mesh, and the Coulomb kernel cut off across the vacuum. The PAW files are Mo_sv, Ta_pv, C, N_GW and H. Each energy is the difference of two self-consistent total energies, with and without the hole (ΔSCF). The hole is spherical and has no spin, and the rest of the core is frozen. The runs have no spin. The electron goes to the Fermi level. Our own classical correction, for a charge and its mirror image with the calculated dipole, takes out the repulsion of the hole's periodic images. Charges are Bader's, from critic2, and count the hole's own. They're only a rough guide to a shift, since a hole makes its atom's basin swell, and the border between two atoms of one element moves easily. So a species' gain of Bader electrons overstates what the hole draws from the slab, most of all where its atom is bonded to the surface. A bond here is a distance within about 0.4 Å of the sum of two covalent radii.", "scale": "The calculation gives only differences, so each functional is made to match one measured line of each element, which no shift depends on: Ta 4f7/2 at 21.6 eV from the Fermi level in tantalum (as given by the X-Ray Data Booklet); N 1s at 405.52 eV in NH3 gas (as given by Jana and Herbert, 2023); C 1s at 290.84 eV in CH4 gas (as given by Wang and Chong, 2025); Mo 3d5/2 at 227.9 eV from the Fermi level in molybdenum (as given by the X-Ray Data Booklet).", "known_errors": "Our lab check was on faces of metals, clean and with atoms or small molecules. r²SCAN missed 19 measured shifts of the substrate's own top atoms by 0.07 eV on average, or 20% of their mean size (RPBE by 0.06 eV and PBEsol by 0.06 eV), and by 0.1 at most, and had the right sign in 15 of the 15 of 0.2 eV or more. It missed 34 binding energies by 0.20 eV on average, or 0.05% (RPBE by 0.26 eV and PBEsol by 0.27 eV), and by 0.7 at most. In a change of those from one species or surface to another it missed by 0.29 eV, or 23% of the changes' mean size. That met our own marks. It had no case like this one, with such a species on this sort of substrate, so these values' errors may be larger. A transition metal's own line in a compound is less sure: r²SCAN missed 6 measured shifts of Ti, Cr, Fe and Co between gases by 0.45 eV on average, or 18% (HSE06 by 0.30 eV). The scale of Ta is set in a metallic crystal, and carries over to other materials less well. On such scales r²SCAN's binding energies of gases were off from measurements by -0.1 to +0.1 eV for Sn, -1.2 to -0.3 eV for Ti, -1.1 to -0.3 eV for Cr, +0.3 to +0.4 eV for Fe and +0.2 to +0.9 eV for Co (at most 0.3%), and no other element was tested. A distance between such a line and another element's has that error too, and shifts between like compounds should be surer. On the molecules by which we chose the PAW files, r²SCAN's shifts differed on average from those of all-electron PySCF, whose whole core relaxes, by 0.19 eV for Ta (6%; 3 molecules; 0.07 eV in the final-state part alone), 0.04 eV for N (1%; 8 molecules; 0.02 eV in the final-state part alone), 0.05 eV for C (1%; 10 molecules; 0.03 eV in the final-state part alone) and 0.17 eV for Mo (3%; 4 molecules; 0.04 eV in the final-state part alone). In tests on Al, Cu or Ru, a line moved by 0.02 eV on average and 0.07 at most with the holes twice as far apart, at the same coverage (6 holes, in PBEsol); by 0.01 eV on average and 0.02 at most with a finer k-mesh (6 holes, in PBEsol); by 0.04 eV on average and 0.14 at most with a cutoff of 600 eV and exact projectors (6 holes, in r²SCAN). At the top of a tall species the holes' distance moved one by 0.11 eV. No thicker slab of a metal was tested. No shift of a surface species from a free molecule was checked against measurements, and such a one also has the error of the face's vacuum level. The lines are for this coverage, and include the field of the species in the other cells. In three PBEsol tests outside metals, a quarter of the coverage moved a line by 0.14 to 0.37 eV, or 14 to 27% of the species' change to the vacuum level. A line also depends on its structure: bonds 0.02 Å shorter moved one molecule's Hf 4f by 0.22 eV.", "substrate": {"about": "Its own lines are of a hole in a supercell of 64 atoms of the bulk crystal, at the slab's calculated lattice. The scales' crystals have lattices of their own, so even a pure metal's line can differ a little from the one that sets its scale.", "binding_energy_eV": {"Mo 3d5/2": {"r²SCAN": 227.9, "RPBE": 227.9, "PBEsol": 227.9}}, "clean_face's_work_function_eV": {"r²SCAN": 4.63, "RPBE": 4.45, "PBEsol": 4.74}, "work_function_with_the_species_in_r²SCAN_eV": 2.62}, "lines": [{"line": "Ta 4f7/2", "atom": "Ta1", "which_is": "Ta in C8H24N4Ta, bonded to 4 N, and to Mo of the surface", "atoms_like_it_with_itself": 1, "bond_lengths_ang": {"N": [2.05, 2.07, 2.08, 2.15], "surface Mo": [2.79]}, "height_over_the_clean_face's_outermost_heavy_atom_ang": 2.5, "binding_energy_eV": {"r²SCAN": 23.9, "RPBE": 23.72, "PBEsol": 23.64}, "shifts": [{"from": "free Ta(NMe2)5's Ta bonded to 5 N", "eV": {"r²SCAN": -0.84, "RPBE": -0.84, "PBEsol": -0.52}, "initial-state_part_in_r²SCAN_eV": 1.69, "final-state_part_in_r²SCAN_eV": -2.53}], "in_r²SCAN": {"bader_charge_without_and_with_the_hole_e": [1.92, 1.41], "species'_gain_of_bader_electrons_with_the_hole": 1.21, "correction_for_the_hole's_images_already_included_eV": 0.0}}, {"line": "N 1s", "atom": "N2", "which_is": "N in C2H6N, bonded to 2 C, and to 2 Mo of the surface", "atoms_like_it_with_itself": 1, "bond_lengths_ang": {"C": [1.46, 1.46], "surface Mo": [2.2, 2.24]}, "height_over_the_clean_face's_outermost_heavy_atom_ang": 1.8, "binding_energy_eV": {"r²SCAN": 398.6, "RPBE": 398.62, "PBEsol": 398.78}, "shifts": [{"from": "free Ta(NMe2)5's N bonded to 2 C and Ta (the mean of 5 such atoms, at 402.88 eV in r²SCAN, which lie from 402.74 to 403.32)", "eV": {"r²SCAN": 0.35, "RPBE": 0.24, "PBEsol": 0.46}, "initial-state_part_in_r²SCAN_eV": 2.44, "final-state_part_in_r²SCAN_eV": -2.09}], "in_r²SCAN": {"bader_charge_without_and_with_the_hole_e": [-1.24, -1.2], "species'_gain_of_bader_electrons_with_the_hole": 0.62, "correction_for_the_hole's_images_already_included_eV": 0.0}}, {"line": "C 1s", "atom": "C3", "which_is": "C in C2H6N, bonded to 3 H and N", "atoms_like_it_with_itself": 2, "bond_lengths_ang": {"H": [1.09, 1.1, 1.1], "N": [1.46]}, "height_over_the_clean_face's_outermost_heavy_atom_ang": 2.8, "binding_energy_eV": {"r²SCAN": 285.67, "RPBE": 285.58, "PBEsol": 285.55}, "shifts": [{"from": "free Ta(NMe2)5's C bonded to 3 H and N", "eV": {"r²SCAN": -0.37, "RPBE": -0.56, "PBEsol": -0.36}, "initial-state_part_in_r²SCAN_eV": 1.93, "final-state_part_in_r²SCAN_eV": -2.3}], "in_r²SCAN": {"bader_charge_without_and_with_the_hole_e": [0.37, -0.76], "species'_gain_of_bader_electrons_with_the_hole": 0.62, "range_of_the_like_atoms'_initial-state_shifts_from_this_one_eV": [0.0, 0.28], "correction_for_the_hole's_images_already_included_eV": -0.01}}, {"line": "N 1s", "atom": "N4", "which_is": "N in C8H24N4Ta, bonded to 2 C and Ta, and to Mo of the surface", "atoms_like_it_with_itself": 3, "bond_lengths_ang": {"C": [1.47, 1.47], "Ta": [2.08], "surface Mo": [2.31]}, "height_over_the_clean_face's_outermost_heavy_atom_ang": 2.4, "binding_energy_eV": {"r²SCAN": 399.19, "RPBE": 399.19, "PBEsol": 399.32}, "shifts": [{"from": "free Ta(NMe2)5's N bonded to 2 C and Ta (the mean of 5 such atoms, at 402.88 eV in r²SCAN, which lie from 402.74 to 403.32)", "eV": {"r²SCAN": 0.94, "RPBE": 0.8, "PBEsol": 1.01}, "initial-state_part_in_r²SCAN_eV": 2.98, "final-state_part_in_r²SCAN_eV": -2.04}], "in_r²SCAN": {"bader_charge_without_and_with_the_hole_e": [-1.27, -1.21], "species'_gain_of_bader_electrons_with_the_hole": 0.73, "range_of_the_like_atoms'_initial-state_shifts_from_this_one_eV": [-0.06, 0.02], "correction_for_the_hole's_images_already_included_eV": -0.01}}, {"line": "N 1s", "atom": "N5", "which_is": "N in C8H24N4Ta, bonded to 2 C and Ta", "atoms_like_it_with_itself": 1, "bond_lengths_ang": {"C": [1.44, 1.45], "Ta": [2.05]}, "height_over_the_clean_face's_outermost_heavy_atom_ang": 4.6, "doubt": "With a hole in every cell the work function is under 2 eV, so the species probably draws too many electrons. In one such test, putting the holes twice as far apart cut those by 30%, and the line by 0.11 eV. The hole draws much of an electron from the slab, although it lies over 4 Å above the surface. That state may be weak in a spectrum, whose main line would then lie higher.", "binding_energy_eV": {"r²SCAN": 398.62, "RPBE": 398.59, "PBEsol": 398.74}, "shifts": [{"from": "free Ta(NMe2)5's N bonded to 2 C and Ta (the mean of 5 such atoms, at 402.88 eV in r²SCAN, which lie from 402.74 to 403.32)", "eV": {"r²SCAN": 0.37, "RPBE": 0.2, "PBEsol": 0.43}, "initial-state_part_in_r²SCAN_eV": 2.04, "final-state_part_in_r²SCAN_eV": -1.67}], "in_r²SCAN": {"bader_charge_without_and_with_the_hole_e": [-1.26, -1.18], "species'_gain_of_bader_electrons_with_the_hole": 0.88, "correction_for_the_hole's_images_already_included_eV": -0.08}}, {"line": "C 1s", "atom": "C6", "which_is": "C in C8H24N4Ta, bonded to 3 H and N", "atoms_like_it_with_itself": 8, "bond_lengths_ang": {"H": [1.09, 1.1, 1.1], "N": [1.45]}, "height_over_the_clean_face's_outermost_heavy_atom_ang": 5.3, "doubt": "With a hole in every cell the work function is under 2 eV, so the species probably draws too many electrons. In one such test, putting the holes twice as far apart cut those by 30%, and the line by 0.11 eV. The hole draws much of an electron from the slab, although it lies over 4 Å above the surface. That state may be weak in a spectrum, whose main line would then lie higher.", "binding_energy_eV": {"r²SCAN": 286.6, "RPBE": 286.46, "PBEsol": 286.46}, "shifts": [{"from": "free Ta(NMe2)5's C bonded to 3 H and N", "eV": {"r²SCAN": 0.57, "RPBE": 0.32, "PBEsol": 0.56}, "initial-state_part_in_r²SCAN_eV": 2.19, "final-state_part_in_r²SCAN_eV": -1.62}], "in_r²SCAN": {"bader_charge_without_and_with_the_hole_e": [0.32, -0.78], "species'_gain_of_bader_electrons_with_the_hole": 0.87, "range_of_the_like_atoms'_initial-state_shifts_from_this_one_eV": [-0.2, 0.14], "correction_for_the_hole's_images_already_included_eV": -0.05}}, {"line": "Mo 3d5/2", "atom": "Mo7", "which_is": "surface Mo bonded to 10 Mo, and to N and Ta of the species", "atoms_like_it_with_itself": 1, "bond_lengths_ang": {"Mo": "2.68 to 3.23", "species N": [2.24], "species Ta": [2.79]}, "height_over_the_clean_face's_outermost_heavy_atom_ang": 0.2, "binding_energy_eV": {"r²SCAN": 227.76, "RPBE": 227.74, "PBEsol": 227.74}, "shifts": [{"from": "the substrate's own line", "eV": {"r²SCAN": -0.14, "RPBE": -0.16, "PBEsol": -0.16}, "initial-state_part_in_r²SCAN_eV": -0.07, "final-state_part_in_r²SCAN_eV": -0.07}], "in_r²SCAN": {"bader_charge_without_and_with_the_hole_e": [0.15, -0.3], "correction_for_the_hole's_images_already_included_eV": 0.0}}, {"line": "Mo 3d5/2", "atom": "Mo8", "which_is": "surface Mo bonded to 10 Mo, and to N of the species", "atoms_like_it_with_itself": 4, "bond_lengths_ang": {"Mo": "2.71 to 3.21", "species N": [2.31]}, "height_over_the_clean_face's_outermost_heavy_atom_ang": 0.2, "binding_energy_eV": {"r²SCAN": 227.82, "RPBE": 227.8, "PBEsol": 227.81}, "shifts": [{"from": "the substrate's own line", "eV": {"r²SCAN": -0.08, "RPBE": -0.09, "PBEsol": -0.09}, "initial-state_part_in_r²SCAN_eV": 0.0, "final-state_part_in_r²SCAN_eV": -0.08}], "in_r²SCAN": {"bader_charge_without_and_with_the_hole_e": [0.13, -0.33], "range_of_the_like_atoms'_initial-state_shifts_from_this_one_eV": [-0.04, 0.06], "correction_for_the_hole's_images_already_included_eV": 0.0}}], "agreement_of_the_functionals": {"shifts_whose_sign_they_agree_on": 7, "shifts_whose_sign_they_disagree_on": 0, "other_shifts_within_0.1_eV_of_zero_in_one_or_more": 1, "their_mean_span": "0.18 eV, or 40% of the shifts' mean size"}, "clean_face's_top_atoms'_binding_energies_in_r²SCAN_eV": ["Mo bonded to 10 Mo, 0.0 Å deep: 227.71", "Mo bonded to 14 Mo, 2.1 Å deep: 228.03"], "structure": {"about": "In Å, with z along the outward normal. The atoms with lines are numbered, and the rest of the species and the slab's nearest atoms follow.", "cell_ang": [[10.891, 0.0, 0.0], [-3.63, 10.268, 0.0], [0.0, 0.0, 23.0]], "atoms": ["Ta1 0.00 0.00 0.00", "N2 1.13 6.30 -0.70", "C3 1.09 5.18 0.22", "N4 -0.31 -2.06 -0.12", "N5 -0.25 0.11 2.03", "C6 0.73 -0.67 2.77", "Mo7 -1.17 0.97 -2.34", "Mo8 -0.33 -1.61 -2.39", "C 1.31 7.49 0.13", "H 2.01 5.11 0.82", "H 0.23 5.24 0.90", "H 1.03 4.25 -0.35", "H 0.47 7.61 0.84", "H 1.36 8.43 -0.43", "H 2.24 7.41 0.71", "C 3.04 0.01 0.34", "N 1.90 0.83 -0.04", "C 1.98 2.06 0.76", "H 3.99 0.47 -0.02", "H 2.98 -0.98 -0.13", "H 3.12 -0.10 1.43", "H 1.05 2.62 0.70", "H 2.79 2.70 0.38", "H 2.16 1.82 1.81", "C -1.64 2.69 0.23", "N -1.71 1.29 -0.19", "C -3.04 0.82 0.19", "H -0.68 3.13 -0.05", "H -1.80 2.83 1.31", "H -2.45 3.27 -0.26", "H -3.27 0.96 1.25", "H -3.19 -0.23 -0.07", "H -3.82 1.44 -0.34", "C 0.72 -2.99 0.36", "C -1.58 -2.52 0.47", "H 1.72 -2.66 0.10", "H 0.57 -3.99 -0.10", "H 0.64 -3.13 1.45", "H -1.55 -2.43 1.56", "H -2.42 -1.95 0.08", "H -1.75 -3.57 0.20", "C -1.11 0.75 3.00", "H -1.88 1.35 2.52", "H -1.62 0.01 3.64", "H -0.54 1.41 3.67", "H 1.33 -0.04 3.44", "H 0.25 -1.45 3.39", "H 1.43 -1.19 2.11", "Mo 2.42 6.10 -2.48", "Mo 1.52 8.74 -2.61", "Mo -0.25 6.22 -2.46", "Mo -3.95 1.02 -2.55", "Mo 1.51 1.02 -2.35", "Mo -2.11 3.60 -2.56", "Mo 0.62 3.57 -2.61", "Mo 0.67 -4.16 -2.56", "Mo 2.40 -1.54 -2.60", "Mo -3.01 -9.24 -2.58", "Mo -3.03 -1.59 -2.61", "Mo -1.19 -2.85 -4.69", "Mo -2.09 -0.29 -4.67", "Mo 0.59 -0.26 -4.68", "Mo -0.27 2.28 -4.67", "Mo -2.13 -4.15 -2.57", "Mo -3.90 -6.71 -2.56", "Mo 1.52 -2.84 -4.67", "Mo -2.99 2.27 -4.66", "Mo -1.22 -6.68 -2.55"]}, "run_times": ["the ground state of a slab in VASP, in PBEsol and then RPBE and then r²SCAN (110 atoms): 3,910 s on 16 vCPUs (AMD EPYC).", "a core hole of a slab in VASP, in PBEsol and then RPBE and then r²SCAN, 8 runs (110 atoms): 3,108 to 5,224 s each on 16 vCPUs (AMD EPYC, Intel Xeon)."]}